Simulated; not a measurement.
{"formula": "ZnO", "crystal": "ZnO", "space_group": "P6_3mc", "property": "how much a point defect lowers the lattice thermal conductivity", "of": {"defect": "Cu on Zn's site", "site": "2b (0.3333, 0.6667, -0.0003)", "charge": 0, "unpaired_electrons": 1, "guest's_distance_from_that_site_in_r²SCAN_Å": 0.13, "masses_amu": {"Cu": 63.5, "Zn": 65.4}, "1e20_per_cm3_as_percent_of_the_atoms": 0.12}, "series": ["Defects on Zn's site in ZnO, at a charge of 0, as scatterers of heat", "Cu on Zn's site in ZnO, at each charge, as a scatterer of heat", "Cu on Zn's site in different crystals, at a charge of 0, as a scatterer of heat"], "method": {"programs": "VASP 6.6.1 for the forces, phono3py 4.13 for three-phonon scattering and the Boltzmann equation, FourPhonon 1.3 for four-phonon scattering, and our own scripts for the sum over the three lowest branches, isotope scattering (by Tamura's formula), relaxations, force constants and T-matrix", "steps": ["The defect's spin and starting structure were taken from a separate search of ours in VASP, among several structures. By that search's energies in r²SCAN, set against HSE06's band edges, this is its stable charge for Fermi levels from 0.95 to 2.53 eV above the valence-band top, in a gap of 2.54 eV.", "It was relaxed in r²SCAN in supercells of 72 and 192 sites, and from r²SCAN's structure in HSE06 and in PBEsol in 72, each at that method's own lattice constants, with its spin held. Since one k-point can distort a defect in the small supercell, r²SCAN relaxed it there with 3 symmetric ones, and the force that one alone then leaves was taken out of the other two methods' relaxations. Its distances and stretching constants are given for the large supercell in r²SCAN, and for the small one in the other two. ", "In each of those, force constants were calculated for the guest and its first neighbours, and for any far-moved or spin-bearing atoms and their neighbours, by moves of ±0.02 Å, with symmetry used for equivalent atoms. In r²SCAN's small supercell that was done for the nearest 18 atoms, out to about the second neighbours, and every method takes the outer ones' part from there. HSE06 and PBEsol take the change from the small supercell to the large one from r²SCAN. Further out, to about 9 Å, the change in the force constants comes from the defect's strain and the pure crystal's third-order constants.", "Each phonon's rate of scattering is the T-matrix's, which holds to all orders for one defect in an endless crystal (after Mingo and others, 2010). It's averaged over the defect's orientations, multiplied by the concentration, and added to the phonon's other rates. A rate that is given for a frequency is a weighted mean over the phonons within about 12% of it, each scaled to it as the fourth power (or within about 20% and as the square, for the pure crystal's). So near a sharp resonance it can be far from the rate at that very frequency. Mass and bonds interfere, so their separate parts don't add up to the whole. A resonance here is a frequency at which one scattering channel's phase shift rises through an odd multiple of π/2, where that channel scatters as strongly as it can. It may be sharp or very broad, and is counted only if the shift goes on by at least 0.1π before it falls back. The shifts are found with the crystal's spectrum smoothed over about 0.2% of its highest frequency, so a resonance that needs a sharper feature of that spectrum, such as a flat band's edge, isn't counted. In 200 tests on coarser grids of frequencies and wavevectors, 96% gave the same result within 3%. In the others the lowest resonance moved by up to 60%, or was found on only one grid.", "The pure crystal was relaxed in each method, at 0 K and with no thermal expansion. HSE06's was relaxed in r²SCAN with the hybrid's change in the forces and stress added, as found in a supercell of 72 atoms.", "Its harmonic force constants come from moving each atom by ±0.02 Å, in r²SCAN in a supercell of 192 atoms. HSE06's and PBEsol's are those, plus the method's own difference from r²SCAN in 72 atoms. Each supercell has one k-point, away from Γ, and a cutoff of 420 eV. The dipoles' long-range part has VASP's Born charges in PBEsol, and the electronic permittivity in r²SCAN from our DFT code. It's multiplied by 1.09 in HSE06 and 0.88 in PBEsol, as fitted to their distant force constants.", "Its third- and fourth-order constants were fitted to the forces in small, randomly shaken supercells, in r²SCAN and in PBEsol. HSE06 has no fit of its own. It takes r²SCAN's, with the third order multiplied by 0.94, the ratio of the two methods' cubic forces in one shaken supercell.", "The conductivity is the lattice's alone, with three-phonon, four-phonon and natural isotope scattering, and is a mean over directions unless one is named. Relaxation times were summed over a mesh of 10,625 wavevectors, except in the three lowest branches, which our own script summed over 6,000 distinct ones that crowd towards Γ. There the three- and four-phonon rates are interpolated, with the three-phonon ones near Γ calculated on meshes two and four times as fine. For longer waves than were calculated, both are taken to fall as the square of the frequency. What the full solution of the Boltzmann equation adds to the relaxation times' result was taken from a mesh of 2,025 wavevectors, and the tunnelling between branches was added."], "known_error": "This method missed our pass mark against measurements at 300 K. For 11 impurities that give few free carriers, r²SCAN's added thermal resistivity is typically off by a factor of 1.6, either way, where the mark was 1.5. The worst three are off by 2.5 to 3, and the conductivity itself typically by 22%. Of 21 pairs of their samples that differ clearly, 15 are in the right order. A twelfth impurity gave no result. No oxide is in that check. The change in the force constants is cut off beyond the nearest atoms, in every method alike. Against r²SCAN's own forces for a frozen sound wave, on ten dopants, that put the bonds' part of the scattering off by about 10% in the middle of the acoustic band, and by a typical factor of 1.5 (2.7 at worst) at the lowest frequencies tested, either way. Against published calculations of 12 defects, r²SCAN's added resistivity is within 40% for nine. For three shallow dopants it's about two to four times smaller than theirs, which we haven't explained."}, "results": {"r²SCAN": {"mean_conductivity_at_300_K_W_per_m_K": {"pure": 45.6, "1e17 per cm³": 45.6, "1e18 per cm³": 45.4, "1e19 per cm³": 43.7, "1e20 per cm³": 34.6, "1e21 per cm³": 17.1}, "defects_per_cm3_that_lower_it_by": {"a tenth": 2.8e+19, "half": 4.7e+20}, "with_1e20_defects_per_cm3": {"fall_at_300_K_percent": 24, "added_thermal_resistivity_at_300_K_m_K_per_kW": 7.0, "conductivity_at_300_K_with_part_of_the_scattering_W_per_m_K": {"the change of mass alone": 45.6, "the change of the bonds alone": 34.3}, "other_conductivities_W_per_m_K": {"across c, at 300 K": {"pure": 44.1, "with_defects": 33.9}, "along c, at 300 K": {"pure": 48.6, "with_defects": 35.9}, "at 200 K": {"pure": 77.9, "with_defects": 51.5}, "at 400 K": {"pure": 31.5, "with_defects": 25.7}, "at 600 K": {"pure": 18.9, "with_defects": 16.5}, "with boundaries that limit free paths to 20 nm, at 300 K": {"pure": 11.0, "with_defects": 10.0}, "with boundaries that limit free paths to 100 nm, at 300 K": {"pure": 22.2, "with_defects": 18.2}, "with boundaries that limit free paths to 1000 nm, at 300 K": {"pure": 36.3, "with_defects": 27.5}}, "below_which_half_of_the_heat_is_carried_by_relaxation_times_at_300_K": {"frequency_THz": {"pure": 2.4}, "free_path_nm": {"pure": 98}}, "mean_scattering_rates_of_phonons_at_300_K_per_ns": {"1.5 THz": {"by_the_defects": 4.2, "by_their_mass_alone": 0.00079, "by_their_bonds_alone": 4.5, "in_the_pure_crystal": 14}, "2 THz": {"by_the_defects": 46, "by_their_mass_alone": 0.0029, "by_their_bonds_alone": 49, "in_the_pure_crystal": 22}, "3 THz": {"by_the_defects": 25, "by_their_mass_alone": 0.042, "by_their_bonds_alone": 25, "in_the_pure_crystal": 72}, "4 THz": {"by_the_defects": 22, "by_their_mass_alone": 0.064, "by_their_bonds_alone": 22, "in_the_pure_crystal": 120}}}, "lowest_resonance": {"frequency_THz": 2.1}, "the_guest's_neighbours": [{"to": "2 O", "distance_Å": 1.93, "stretching_constant_eV_per_Å2": 4.2}, {"to": "2 O", "distance_Å": 2.02, "stretching_constant_eV_per_Å2": 1.5}], "Zn's_neighbours_in_the_pure_crystal": [{"to": "3 O", "distance_Å": 1.97, "stretching_constant_eV_per_Å2": 6.0}, {"to": "1 O", "distance_Å": 1.98, "stretching_constant_eV_per_Å2": 5.6}], "principal_stiffnesses_against_moving_that_atom_alone_eV_per_Å2": {"Cu": [4.8, 5.2, 11.4], "Zn in the pure crystal": [10.8, 11.5, 11.5]}}, "HSE06": {"mean_conductivity_at_300_K_W_per_m_K": {"pure": 51.5, "1e17 per cm³": 51.5, "1e18 per cm³": 50.7, "1e19 per cm³": 45.2, "1e20 per cm³": 30.1, "1e21 per cm³": 13.5}, "defects_per_cm3_that_lower_it_by": {"a tenth": 7.6e+18, "half": 1.7e+20}, "with_1e20_defects_per_cm3": {"fall_at_300_K_percent": 42, "added_thermal_resistivity_at_300_K_m_K_per_kW": 14, "conductivity_at_300_K_with_part_of_the_scattering_W_per_m_K": {"the change of mass alone": 51.5, "the change of the bonds alone": 30.0}, "other_conductivities_W_per_m_K": {"across c, at 300 K": {"pure": 50.4, "with_defects": 27.6}, "along c, at 300 K": {"pure": 53.7, "with_defects": 35.0}, "at 200 K": {"pure": 88.8, "with_defects": 42.6}, "at 400 K": {"pure": 35.4, "with_defects": 23.1}, "at 600 K": {"pure": 21.1, "with_defects": 15.5}, "with boundaries that limit free paths to 20 nm, at 300 K": {"pure": 11.0, "with_defects": 9.67}, "with boundaries that limit free paths to 100 nm, at 300 K": {"pure": 22.6, "with_defects": 16.9}, "with boundaries that limit free paths to 1000 nm, at 300 K": {"pure": 39.1, "with_defects": 24.0}}, "below_which_half_of_the_heat_is_carried_by_relaxation_times_at_300_K": {"frequency_THz": {"pure": 2.3}, "free_path_nm": {"pure": 140}}, "mean_scattering_rates_of_phonons_at_300_K_per_ns": {"1.5 THz": {"by_the_defects": 52, "by_their_mass_alone": 0.00068, "by_their_bonds_alone": 52, "in_the_pure_crystal": 11}, "2 THz": {"by_the_defects": 95, "by_their_mass_alone": 0.0025, "by_their_bonds_alone": 95, "in_the_pure_crystal": 18}, "3 THz": {"by_the_defects": 38, "by_their_mass_alone": 0.034, "by_their_bonds_alone": 39, "in_the_pure_crystal": 66}, "4 THz": {"by_the_defects": 25, "by_their_mass_alone": 0.065, "by_their_bonds_alone": 25, "in_the_pure_crystal": 130}}}, "lowest_resonance": {"frequency_THz": 2.0}, "the_guest's_neighbours": [{"to": "1 O", "distance_Å": 1.89, "stretching_constant_eV_per_Å2": 9.6}, {"to": "2 O", "distance_Å": 2.0, "stretching_constant_eV_per_Å2": 2.7}, {"to": "1 O"}], "Zn's_neighbours_in_the_pure_crystal": [{"to": "3 O", "distance_Å": 1.98, "stretching_constant_eV_per_Å2": 5.6}, {"to": "1 O", "distance_Å": 1.99, "stretching_constant_eV_per_Å2": 5.2}], "principal_stiffnesses_against_moving_that_atom_alone_eV_per_Å2": {"Cu": [6.5, 6.9, 15.1], "Zn in the pure crystal": [10.6, 11.4, 11.4]}}, "PBEsol": {"no_result": "Relaxed in PBEsol, in the small supercell, its highest filled level lies only 0.08 eV below the lowest empty one of that spin. Its vibrations would then mix those levels, which force constants don't describe."}}, "structure": {"host": {"cell_in_Å": {"r²SCAN": {"a": 3.241, "c": 5.22}, "HSE06": {"a": 3.255, "c": 5.244}, "PBEsol": {"a": 3.236, "c": 5.225}}, "sites_in_r²SCAN": [["Zn", "2b", 0.3333, 0.6667, -0.0003], ["O", "2b", 0.3333, 0.6667, 0.3793]], "starting_structure": "a measured one from the Crystallography Open Database"}, "the_guest's_place_in_r²SCAN_as_fractions_of_the_cell": [0.372, 0.686, 0.987], "nearby_atoms_in_r²SCAN_in_Å_from_the_guest_with_x_along_a_and_y_in_the_plane_of_a_and_b": [["Cu", 0.0, 0.0, 0.0], ["O", 1.52, -1.06, -0.54], ["O", -0.16, 1.85, -0.54], ["O", -0.04, -0.02, 2.02], ["O", -1.67, -0.97, -0.6], ["Zn", 1.51, -1.01, -2.53], ["Zn", -0.12, 1.82, -2.53], ["Zn", 3.14, -0.08, 0.08], ["Zn", 1.5, 2.76, 0.08], ["O", -0.09, -0.05, -3.17], ["Zn", 1.54, -0.99, 2.67], ["Zn", -0.09, 1.83, 2.67], ["Zn", -1.72, -0.99, -2.57], ["Zn", -1.66, -0.96, 2.64], ["Zn", -1.77, 2.78, 0.09], ["Zn", 1.52, -2.92, 0.09], ["Zn", -1.69, -2.83, 0.05], ["Zn", -3.29, -0.05, 0.05]]}, "notes": {"on all the methods": ["These values are for this defect alone, spread at random, with no clusters or precipitates. The higher concentrations may be far more than the crystal can dissolve.", "Scattering by the defect's spin, or by its hopping between equivalent distortions, is left out.", "Spin–orbit coupling is left out.", "In r²SCAN, the added resistivity at 1e20 per cm³ changes by 3.6% without the finest mesh of wavevectors, by relaxation times, and by 3.7% if the second neighbours' own force constants come from the strain alone.", "The pure crystal's own force constants and scattering rates were calculated once beforehand, in 715 core-hours, which the runs below leave out."]}, "run_times": ["r²SCAN relaxation in VASP, 12 runs (72 to 192 atoms): 1,626 to 14,037 s each on 32 vCPUs (AMD EPYC, Intel Xeon).", "r²SCAN relaxation in VASP (72 atoms): 2,813 s on 16 vCPUs (AMD EPYC).", "r²SCAN force constants in VASP, 12 runs (72 atoms): 1,271 to 6,102 s each on 16 vCPUs (AMD EPYC, Intel Xeon).", "the change in the force constants, and the supercell's stability, 6 runs: 1 to 2 s each on 4 vCPUs (AMD EPYC, Intel Xeon).", "r²SCAN force constants in VASP, 4 runs (192 atoms): 11,273 to 27,379 s each on 32 vCPUs (AMD EPYC, Intel Xeon).", "the T-matrix, and the Boltzmann equation in phono3py, 2 runs: 193 to 278 s each on 16 vCPUs (Intel Xeon).", "the scattering's phase shifts, for any resonances, 2 runs: 65 to 69 s each on 16 vCPUs (AMD EPYC).", "HSE06 relaxation in VASP, 4 runs (72 atoms): 9,467 to 13,193 s each on 32 vCPUs (AMD EPYC, Intel Xeon).", "HSE06 single point, with the orbitals' phases, in VASP (72 atoms): 9,105 s on 32 vCPUs (AMD EPYC).", "HSE06 force constants in VASP, 4 runs (72 atoms): 14,173 to 23,910 s each on 32 vCPUs (AMD EPYC).", "PBEsol relaxation in VASP (72 atoms): 1,117 s on 16 vCPUs (Intel Xeon)."]}